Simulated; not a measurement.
{"formula": "Cs2NpPu2S6", "space_group": "C2/m", "property": "effective masses", "method": {"name": "r²SCAN+rVV10 without spin–orbit coupling or phonons, as the bare bands' conductivity masses, averaged over each edge's carriers at 300 K", "program": "The DFT code and BoltzTraP2 26.3.1"}, "notes": ["A carrier's mass is the harmonic mean over directions.", "The distance to the next band is the least at one k-point, among the states within 0.1 eV of the edge.", "A density-of-states mass is that of one band with both spins which would hold as many carriers.", "The moments are held in their order, which a real crystal may have lost at 300 K. Another order, even of nearly the same energy, can halve or double a heavy mass.", "Values are capped at 50 mₑ. A heavier mass is only rough, and the interpolation's noise can make it far too light.", "In reality an actinide's 5f bands are much changed by spin–orbit coupling and by correlation, which are left out, so the figures for any edge that is made of them are only a rough guide.", "Coordinates of k are in the reciprocal axes of the conventional cell.", "The remaining notes are on the crystal's structure and ground state.", "A partly filled 5f shell has several states in r²SCAN, and a calculation can end in one that is up to 0.1 eV per atom above the lowest, with another gap and another ranking of the magnetic orders.", "The ground state's moments on neptunium and plutonium are the spins alone, without the orbital moments that spin–orbit coupling brings. The real moments on neptunium and plutonium, and their order, may be quite different, or they may vanish.", "r²SCAN puts the filled 5f levels of neptunium and plutonium too high and the empty ones too low, so the real gap may be much wider than r²SCAN's.", "r²SCAN+rVV10 can choose the wrong magnetic order, or give one to a crystal that really has none."], "caution": "Some of these results are doubtful; see the notes after them.", "values": {"electron_mass_mₑ": 3.1, "electron_masses_by_direction_mₑ": {"along b": 1.4, "along a": 4.0, "normal to the ab plane": "over 50"}, "electron_density_of_states_mass_mₑ": 5.3, "effective_density_of_conduction_states_at_300_K_per_cm3": 3.1e+20, "conduction_bottom_at": "zone-boundary point k = (0.5, 0.5, −0.5)", "distance_to_the_next_conduction_band_of_its_spin_eV": 0.0, "distance_to_the_conduction_bottom_of_the_other_spin_eV": 0.98, "hole_mass_mₑ": 17, "hole_masses_by_direction_mₑ": {"along b": 8.4, "along a": 18, "normal to the ab plane": "over 50"}, "hole_density_of_states_mass_mₑ": 10, "effective_density_of_valence_states_at_300_K_per_cm3": 8.1e+20, "valence_top_at": "zone-boundary point k = (0.5, 0.5, −0.5)", "distance_to_the_next_valence_band_of_its_spin_eV": 0.0, "distance_to_the_valence_top_of_the_other_spin_eV": 1.64}, "structure": {"cell": {"a": 7.072, "b": 12.322, "c": 8.461, "beta": 106.48}, "sites": [["Cs", "4g", 0, 0.1687, 0], ["Np", "2c", 0, 0, 0.5], ["Pu", "4h", 0, 0.3341, 0.5], ["S", "4i", 0.2644, 0, 0.3213], ["S", "8j", 0.2217, 0.163, 0.6776]], "relaxed_in": "r²SCAN+rVV10", "starting_structure": "a calculated one from the Alexandria database"}, "ground_state": {"method": "r²SCAN+rVV10", "program": "dft", "energy_above_hull_meV_per_atom": 0, "magnetic_order": "ferromagnetic", "kind_of_order_is_decided_in_this_method": false}, "notes_on_the_results": {"notes": ["Electrons, whose edge lies at the zone-boundary point k = (0.5, 0.5, −0.5): 1.38 mₑ along b, 4.05 along a and 140 normal to the ab plane, with a harmonic mean of 3.07. Their density-of-states mass, that of one band with both spins which would hold as many carriers as all their valleys do, is 5.35 mₑ. At the edge's own wavevector, the next band of its spin lies 0.18 eV higher. Among the states within 0.1 eV of the edge, that vertical distance falls to zero. The other spin's edge lies about 0.98 eV higher.", "Holes, whose edge lies at the zone-boundary point k = (0.5, 0.5, −0.5): 8.39 mₑ along b, 18.2 along a and 720 normal to the ab plane, with a harmonic mean of 17.1. Their density-of-states mass, that of one band with both spins which would hold as many carriers as all their valleys do, is 10.1 mₑ. At the edge's own wavevector, the next band of its spin lies 0.09 eV lower. Among the states within 0.1 eV of the edge, that vertical distance falls to zero. The other spin's edge lies about 1.64 eV lower.", "The gap of these bands, 0.52 eV, is well under HSE06's, 1.93, so their edges may be other states than the real ones, or have other shapes.", "The remaining notes are on the crystal's structure and ground state.", "The magnetic order is undecided, since the runs disagree on how the lowest states rank.", "The magnetic order is in doubt, since the runs that ranked the orders may have filled the orbitals differently."], "on_the_method": {"known_error": "We have no test on magnets or on bands as narrow as its electrons' and holes', whose masses depend strongly on the functional, and whose real carriers often hop as small polarons."}}, "run_times": {"this_property": ["r²SCAN+rVV10 single point with band energies, 5 runs (11 atoms, 108 k-points, spin-polarised): from 3.8 min (bands at 266 k-points) to 4.8 min (bands at 273 k-points) on 16 vCPUs (AMD EPYC), summing to 21 min.", "BoltzTraP2, band interpolation and Boltzmann transport (11 atoms, 12 bands, 574 irreducible k-points): 8 s on 4 vCPUs (AMD EPYC).", "Together these used 5.7 vCPU-hours."]}}